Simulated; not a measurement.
{"formula": "MnIrS3", "space_group": "R-3", "property": "magnetic ground state among collinear orders", "method": {"name": "r²SCAN", "program": "dft", "known_error": "On metals of V to Ni other than oxides and halides in our tests, it told rightly whether a magnet has a net moment or is an antiferromagnet in 82 of 96, made strong magnets' net moments 14% too large on average, and gave moments to 13 of 22 that have no magnetic order. Its competing phases and elements may have used any of our builds. Put on one zero, their energies agreed within 0.13 meV per atom in nine of ten, but about one magnetic run in fifty ended in another state."}, "notes": ["The moments are spins alone, and a site's is that within a sphere whose radius is about 0.4 of its atom's shortest bond.", "The values with spin–orbit coupling rest on a further run, with no atom moved and the spins started along c. All the others leave it out.", "The polarisation is averaged over about 0.1 eV.", "Without a U, r²SCAN can turn an insulating sulfide or selenide with moments into a metal, as r²SCAN did GaV₄S₈ in our tests, though most such metals had no gap in HSE06 either.", "r²SCAN can give a metal moments that are too large, or that the real one lacks, and can choose the wrong order."], "caution": "Some of these results are doubtful; see the notes after them.", "values": {"magnetic_order": "ferromagnetic", "kind_of_order_is_decided_in_this_method": true, "net_moment_μB_per_formula_unit": 4.0, "magnetisation_T": 0.54, "site_moments_μB": {"Mn": 3.89, "Ir": -0.05, "S": -0.04}, "spin_polarisation_at_fermi_level_percent": 100, "whole_band_gap_of_the_insulating_spin_eV": 1.0, "with_spin_orbit": {"sizes_of_spin_moments_μB": {"Mn": 3.89}, "net_spin_moment_μB_per_formula_unit": 4.01}, "without_it_on_the_same_k_points": {"sizes_of_spin_moments_μB": {"Mn": 3.89}, "net_spin_moment_μB_per_formula_unit": 4.0}, "list_of_orders": [{"order": "parallel spins", "energy_meV_per_magnetic_atom": 0}, {"order": "spins opposed in none of the Mn–Mn pairs at 3.61 Å and half at 4.66 Å", "energy_meV_per_magnetic_atom": 22}, {"order": "spins opposed in none of the Mn–Mn pairs at 3.61 Å and all at 4.66 Å", "energy_meV_per_magnetic_atom": 45}, {"order": "spins opposed in 1/3 of the Mn–Mn pairs at 3.61 Å and none at 4.66 Å", "energy_meV_per_magnetic_atom": 49}, {"order": "spins opposed in all of the Mn–Mn pairs at 3.61 Å and none at 4.66 Å", "energy_meV_per_magnetic_atom": 85}]}, "structure": {"cell": {"a": 6.134, "c": 16.032}, "sites": [["Mn", "6c", 0, 0, 0.1453], ["Ir", "6c", 0, 0, 0.3436], ["S", "18f", 0.0152, 0.3135, 0.2523]], "relaxed_in": "r²SCAN", "starting_structure": "a calculated one from the Alexandria database"}, "ground_state": {"method": "r²SCAN", "program": "dft", "energy_above_hull_meV_per_atom": 106}, "notes_on_the_results": {"notes": ["By their coarse meshes of k-points, the list's energies can be several meV off.", "This is the lowest state found from nine collinear starts. The list's distances and energies, per Mn, are from rougher runs with fewer k-points, on the structure relaxed from parallel spins. With the two compared states relaxed and with the full k-points, the best other state of short period (spins opposed in 1/3 of the pairs at 3.61 Å and none at 4.66 Å) lies 40 meV per Mn higher. An order that turns over less often, as with two layers up and two down, or unevenly, as with one spin in four, lies closer to parallel spins, at +21 meV per Mn with the full k-points, but isn't counted as the best other state. The list leaves out further states, from +56 up.", "The Mn ions lie on a symmetry axis and, by a rough count from the net moment, may have their d level partly filled, and no run started from a Jahn–Teller distortion that alternates from ion to ion. So r²SCAN could have missed a gap that needs such a distortion, or an order of the orbitals or charges.", "It is a half-metal, with its gap in the minority spin."]}}